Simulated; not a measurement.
{"formula": "LiDySe2", "space_group": "R-3m", "property": "large polarons", "method": {"name": "r²SCAN, by Fröhlich's model and Feynman's solution of it, from the band masses, the Born charges and the vibrations at Γ", "program": "our DFT code", "known_error": "In our tests on six simple semiconductors and halides, the electrons' coupling lay within 20% of the value that follows from measurements in five (listed by Devreese, arXiv:cond-mat/0004497) and was half of it in CuCl (whose measured phonon we took from memory), and holes, edges of d or f bands and compounds of Pb, Bi or Po weren't tested; none of those tests used our PAW files with 4f in the core."}, "notes": ["Spin–orbit coupling is left out. Where an edge is made of the levels of Se, other than s levels, it can change that carrier's mass severalfold, and the other values change with the mass.", "With 4f held in the core, the band edges are those of the other electrons, and the real crystal may have a 4f level between them.", "Masses are in electron masses, at the polar phonons' energy from each band edge, and α is the Fröhlich coupling. The model leaves out short-range forces, which can trap a carrier whatever its α.", "Here k is in the reciprocal vectors of the cell that is given.", "The remaining notes are on the crystal's structure and ground state.", "Dy is calculated as trivalent, with its 4f electrons held in the core, so their moment and levels are left out. Its PAW file is pslibrary's, regenerated with an added f projector that was set by agreement with VASP.", "The gap in r²SCAN is typically 20 to 30% too narrow, by our tests."], "caution": "The crystal's structure or ground state is in some doubt; see the notes after the results.", "structure": {"cell": {"a": 4.054, "c": 19.463}, "sites": [["Li", "3a", 0, 0, 0], ["Dy", "3b", 0, 0, 0.5], ["Se", "6c", 0, 0, 0.2504]], "relaxed_in": "r²SCAN", "starting_structure": "a calculated one from the Materials Project"}, "values": {"electron_frohlich_coupling": 1.61, "electron_polaron_binding_meV": 53, "electron_polaron_mass_m_e": 0.61, "hole_frohlich_coupling": 2.3, "hole_polaron_binding_meV": 76, "hole_polaron_mass_m_e": 1.4, "mean_longitudinal_polar_phonon_meV": 32}, "ground_state": {"method": "r²SCAN", "program": "our DFT code", "energy_above_hull_meV_per_atom": 0, "magnetic_order_without_4f_moments": "none"}, "notes_on_the_results": {"notes": ["ε∞ is 6.09 and ε₀ is 19.2, and 1/ε∞ − 1/ε₀, as a mean over directions, is 0.112. The longitudinal polar modes that screen most lie between 27 and 38 meV.", "Electrons, at the zone-boundary point k = (0, 0.5, 1): the conductivity mass is 0.43, and α uses ⟨√m⟩² = 0.49. Summed over the polar modes, α is 1.61, and with a mean phonon of 32 meV the length √(ħ/2mω) is 15.6 Å. The polaron is bound by 53.4 meV, and its mass is 0.61. With the band's anisotropy, the coupling adds to the polaron's mass, to first order, as α = 1.86 would in a round band. By direction and band, the masses run from about 0.27 to 1.6 or more, so one mass stands for them only roughly.", "Holes, at a point near k = (0.06, 0.02, 0): the conductivity mass is 0.75, and α uses ⟨√m⟩² = 1.0. Summed over the polar modes, α is 2.30, and with a mean phonon of 32 meV the length √(ħ/2mω) is 10.8 Å. The polaron is bound by 76.1 meV, and its mass is 1.4. With the band's anisotropy, the coupling adds to the polaron's mass, to first order, as α = 3.16 would in a round band. By direction and band, the masses run from about 0.31 to 3.4 or more, so one mass stands for them only roughly.", "Each band within 0.12 eV of an edge is calculated out to 0.4 Å⁻¹ from it, and interpolated smoothly between the calculated directions. The conductivity mass is from the carriers' mean squared speed in those bands, by Boltzmann's weights. Their kT is set to two fifths of the phonons' energy, so that a parabolic band's current would be carried at that energy.", "For the coupling and the range of masses, a band is taken as a parabola in each direction, which understates α and the polaron's mass where it flattens further out. Where it doesn't reach the phonons' energy, the parabola is fitted where it comes nearest to that, and is rough. In the coupling, a split-off band counts by its Boltzmann factor at 300 K, or is left out if it's over 0.04 eV away and flat in some direction. A polaron's mass is the conductivity mass times the factor that Feynman's whole solution gives for the ellipsoid that best fits its band.", "The remaining notes are on the crystal's structure and ground state.", "Learned potentials relaxed some other structures of this formula and put them higher, and DFT didn't calculate them, so one may still be lower."]}, "run_times": {"this_property": ["Our DFT code, r²SCAN DFPT Γ-point phonons, permittivity and Born charges with their ground state (4 atoms, 108 k-points, 864-point k-mesh for the field's response in a reduced basis, 1,176-point k-mesh for the sum of the electric susceptibility): 3.5 min on 4 vCPUs (AMD EPYC).", "Our DFT code, r²SCAN DFPT Γ-point phonons with their ground state (4 atoms, 392 k-points): 34 s on 16 vCPUs (AMD EPYC).", "Our DFT code, r²SCAN single point with band energies, 3 runs (4 atoms, 108 k-points): from 6 s (bands at 1 k-point) to 16 s (bands at 393 k-points) on 4 vCPUs (AMD EPYC), summing to 33 s.", "Together these used 25 vCPU-minutes."]}}